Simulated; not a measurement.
{"formula": "Hf3ZrO8", "space_group": "P1", "property": "lattice thermal conductivity", "of": {"temperature_K": 600}, "method": {"name": "the phonons' Boltzmann equation with three-phonon, four-phonon and isotope scattering, and wave-like tunnelling between branches, on forces from r²SCAN", "program": "The DFT code, phono3py 4.13 and FourPhonon 1.3, with our own scripts for the force constants", "known_error": "In our test of r²SCAN near 300 K on 44 crystals that are bonded in three dimensions, it lay typically 13% above single crystals' measured values and 50% above polycrystals', and one in ten was off by a factor of 2."}, "notes": ["The conductivity is the ordered model's. Scattering by disorder is left out, so the disordered alloy's may be several times lower, above all where it mixes unlike masses.", "The conductivity is a mean over directions, for the perfect lattice as it is at 0 K, whether or not that survives to this temperature.", "The force constants were fitted to the forces in 296 randomly displaced supercells, with Born charges found by perturbation theory with r²SCAN.", "The strongest bonds set the cubic forces' share, which says little of a loosely held atom.", "The carriers' medians are weighted by the heat that each mode carries, and that of the free path needn't be the product of the other two. These medians follow whichever modes still carry the heat, so more scattering can raise them.", "Branches are counted from the lowest at each wavevector.", "The phonons' mesh has 729 wavevectors, and a listed mode's share of the heat is that of all its equivalent wavevectors together. The modes nearest Γ also stand for the longer waves that the mesh misses, so their shares, and those of the lowest frequencies, depend on the mesh.", "Tunnelling between branches is in the conductivity, and is left out of the shares of the heat and of the medians. Tunnelling isn't calculated again for any figure in grains, with one isotope or without four-phonon scattering.", "The grains' walls are taken to scatter every phonon.", "Wavevectors q are in the reciprocal axes of the conventional cell.", "The values leave out spin–orbit coupling.", "The remaining notes are on the crystal's structure and ground state.", "The gap in r²SCAN is typically 20 to 30% too narrow, by our tests."], "structure": {"cell": {"a": 5.041, "b": 5.069, "c": 5.256, "alpha": 90.09, "beta": 90.01, "gamma": 90.15}, "sites": [["Hf", "1a", 0, 0, 0], ["Hf", "1a", 0, 0.5007, 0.4353], ["Hf", "1a", 0.5346, 0.5004, 0.9356], ["Zr", "1a", 0.5329, 0.0008, 0.4989], ["O", "1a", 0.1954, 0.1417, 0.3358], ["O", "1a", 0.2008, 0.6429, 0.1035], ["O", "1a", 0.3369, 0.1406, 0.8374], ["O", "1a", 0.3373, 0.6371, 0.6027], ["O", "1a", 0.7301, 0.2514, 0.1981], ["O", "1a", 0.7312, 0.7498, 0.2353], ["O", "1a", 0.8069, 0.2504, 0.7001], ["O", "1a", 0.8076, 0.7491, 0.7367]], "relaxed_in": "r²SCAN", "starting_structure": "an ordered model of a disordered alloy, made by putting other elements into a structure from the Materials Project or the Crystallography Open Database and relaxing it with the learned potential PET-OMat"}, "values": {"conductivity_W_per_m_K": 4.8, "conductivity_by_axis_W_per_m_K": {"a": 4.4, "b": 5.1, "c": 4.7}, "isotopically_pure_conductivity_W_per_m_K": 4.8, "conductivity_in_100_nm_grains_W_per_m_K": 3.7, "lattice_thermal_diffusivity_mm2_per_s": 1.4, "isochoric_heat_capacity_MJ_per_m3_K": 3.42, "heat_carriers": {"median_free_path_nm": 21, "median_speed_km_per_s": 3.0, "median_lifetime_ps": 5.9, "percent_of_heat_capacity_that_carries_half_the_heat": 0.79}, "frequency_below_which_heat_is_carried_cm-1": {"50%": 69, "90%": 357}, "percent_of_heat_by_frequency_cm-1": {"0 to 50": 33, "50 to 100": 36, "100 to 150": 9, "150 to 200": 7, "200 to 250": 2, "250 to 300": 2, "300 to 350": 1, "350 to 400": 2, "400 to 450": 2, "450 to 500": 1, "over 500": 4}, "percent_of_heat_by_branch": {"1": 23, "2": 30, "3": 20, "4": 1, "5": 1, "6": 2, "7 to 36": 23}, "modes_that_carry_the_most_heat": [{"branch": 3, "at": "q = (0, 1/9, 0)", "equivalent_wavevectors": 2, "frequency_cm-1": 48, "speed_km_per_s": 6.3, "lifetime_ps": 22, "percent_of_heat": 3.4}, {"branch": 3, "at": "q = (1/9, 0, 0)", "equivalent_wavevectors": 2, "frequency_cm-1": 48, "speed_km_per_s": 6.4, "lifetime_ps": 17, "percent_of_heat": 2.8}, {"branch": 3, "at": "q = (0, 0, 1/9)", "equivalent_wavevectors": 2, "frequency_cm-1": 46, "speed_km_per_s": 6.4, "lifetime_ps": 15, "percent_of_heat": 2.2}, {"branch": 2, "at": "q = (0, 1/9, −1/9)", "equivalent_wavevectors": 2, "frequency_cm-1": 38, "speed_km_per_s": 3.5, "lifetime_ps": 36, "percent_of_heat": 1.5}, {"branch": 1, "at": "q = (1/9, 0, 0)", "equivalent_wavevectors": 2, "frequency_cm-1": 23, "speed_km_per_s": 3.2, "lifetime_ps": 37, "percent_of_heat": 1.4}, {"branch": 2, "at": "q = (1/9, 0, 1/9)", "equivalent_wavevectors": 2, "frequency_cm-1": 37, "speed_km_per_s": 3.4, "lifetime_ps": 37, "percent_of_heat": 1.4}, {"branch": 2, "at": "q = (1/9, 0, 0)", "equivalent_wavevectors": 2, "frequency_cm-1": 27, "speed_km_per_s": 3.6, "lifetime_ps": 28, "percent_of_heat": 1.4}, {"branch": 2, "at": "q = (0, 0, 1/9)", "equivalent_wavevectors": 2, "frequency_cm-1": 27, "speed_km_per_s": 3.6, "lifetime_ps": 29, "percent_of_heat": 1.4}], "heat_capacity_weighted_anharmonic_linewidth_percent_of_frequency": 3.9, "cubic_forces_at_classical_thermal_displacements_percent_of_harmonic": 17, "four_phonon_percent_of_heat_carrying_phonons_scattering": 5, "tunnelling_percent_of_conductivity": 14}, "ground_state": {"method": "r²SCAN", "program": "dft", "energy_above_hull_meV_per_atom": 20, "magnetic_order": "none"}, "notes_on_the_results": {"notes": ["The conductivity would be 5% higher without four-phonon scattering, and unchanged in the relaxation-time approximation.", "Our own correction for the longest sound waves, which phono3py's mesh samples poorly, gives 12% of the conductivity.", "A separate calculation of its harmonic spectrum, by frozen waves, found no imaginary mode at its own wavevectors."]}, "run_times": {"this_property": ["Drawing of randomly displaced supercells: 3 s on 4 vCPUs (Intel Xeon).", "r²SCAN single point, 72 runs: from 10 s (48 atoms, 12 k-points) to 20 s (60 atoms, 12 k-points) on 16 vCPUs (AMD EPYC), summing to 17 min.", "r²SCAN single point, 228 runs: from 10 s (36 atoms, 2×2×2 k-mesh) to 38 s (60 atoms, 6 k-points) on 4 vCPUs (AMD EPYC), summing to 84 min.", "r²SCAN DFPT permittivity and Born charges with their ground state (12 atoms, 90 k-points, 90-point k-mesh for the density and further k-points of its own for the field's response): 11 s on 16 vCPUs (AMD EPYC).", "phono3py and FourPhonon, phonon Boltzmann transport with three-phonon scattering and randomly sampled four-phonon processes, after a fit of force constants to given forces (12 atoms, 729 three-phonon q-points): 19 min on 16 vCPUs (Intel Xeon).", "Together these used 15 vCPU-hours."]}}